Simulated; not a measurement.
{"material": "amorphous SiO₂/largely crystalline HfO₂ with an oxide layer of 75% Ge and 25% Gd", "family": "dipole layers between amorphous silica and largely crystalline hafnia", "design": {"dopant": "Gd", "codopant": "Ge", "share": 75}, "added_cations_1e14_per_cm2": {"Gd": 1.81, "Ge": 5.44}, "method": "Learned potentials made this structure. NEP89 quenched the two films, and PET-MAD relaxed them, and then, with every mass set to 25 u, melted the middle of the stack at 5000 K, held it at 3200 K for 4.5 ps, cooled it to 1400 K in 9 ps and then to 100 K, and relaxed it. r²SCAN in VASP at 420 eV (PAW, Γ point, dipole correction) then relaxed it for up to 12 steps, towards 0.12 eV/Å. Atoms tagged 0 stayed where the potentials put them, and those tagged 2 moved as one body. A threshold shift is the vacuum step of a blank, which is the same stack with a layer of HfO₂, less this stack's. The learned potential is poor for open 4f shells, so it melted Y in place of Gd, and only the DFT relaxation tells the two apart. There Gd is trivalent, with its 4f electrons held in the core, so their levels are left out of the gap. Our DFT code has no PAW file of Eu, Gd or Yb with 4f in the core, so VASP calculated these cells. The undoped ones are our DFT code's.", "check_against_measurements": "This method missed its check: for six elements, differences between mean shifts were 0.32 V off, where 0.25 was allowed and predicting no change gives 0.44. That supports a large change's direction, and not its size. The other quantities are unchecked. Measured with Gd alone, in other stacks: about −0.35 V from a cap of unknown dose, though +0.11 V without the gate's silicon overlayer (Caraveo-Frescas et al., Applied Physics Letters, 2012). No measured shift was compared for Ge.", "limits": "There is no silicon channel, gate metal or fixed charge, and the layer was put at the interface by hand. The potentials have no explicit long-range electrostatics. PET-MAD's energies favour large dipoles more than r²SCAN's do, so it probably exaggerates differences between layers. The slab's free faces can set its gap. The melt's height is fixed by an assumed volume for each oxide, which the added thickness mostly repeats.", "note": "This is one small glass. Its step scatters from glass to glass by 0.6 to 1.2 V, depending on the layer, so only the mean of many is a prediction. A state's shares are of its weight inside VASP's PAW spheres, and another division would give other shares.", "zero_of_the_shifts": "The blank only adds HfO₂ to HfO₂, which should shift nothing, yet its vacuum step lies 0.26 ± 0.05 V from that of the stack with no layer, for an unknown cause. So the zero of these shifts is unsure by about that much, and those from the blank were mostly more negative than the measured ones. This layer's mean shift is negative from the blank and positive from the stack with no layer, so the calculation doesn't show which way it moves a threshold.", "threshold_shift_of_all_cells_V": {"mean": -0.176, "standard_error": 0.08, "cells": 125, "mean_from_the_stack_with_no_layer": 0.092}, "r2SCAN": {"vacuum_step_hafnia_less_silica_eV": -0.851, "slab_gap_eV": 3.715, "highest_filled_state_shares": {"Si": 0.0, "O": 0.93, "Hf": 0.07, "Gd": 0.0, "Ge": 0.0}, "lowest_empty_state_shares": {"Si": 0.03, "O": 0.44, "Hf": 0.18, "Gd": 0.03, "Ge": 0.32}, "threshold_shift_V": -1.17, "largest_force_left_eV_per_angstrom": 0.221, "dopants": {"Gd": {"effective_coordination_number": 5.07, "oxygen_bond_angstrom": 2.258, "share_of_its_oxygens_on_Si": 0.33, "share_of_its_oxygens_on_Hf": 0.44}, "Ge": {"effective_coordination_number": 4.2, "oxygen_bond_angstrom": 1.786, "share_of_its_oxygens_on_Si": 0.3, "share_of_its_oxygens_on_Hf": 0.57}}, "Si_O_Si_bridges": 43, "oxygens_on_one_Si": 10, "O_O_bonds": 0}, "structure_from_the_learned_potentials": {"cell_angstrom": [10.5, 10.5, 29.0], "elements": "Si O O Si O O Si O O O O O O O O O O O Si Si O Si O O O O Si Si O O Si O O Si Si O Si O Si Si O O O O Si Si O O O O O O O Si Si O O O Si Si Si O O Si O O O Si O O O Si O Hf Hf O Hf O O O Hf O O Hf O O O O O O Hf Hf Hf O O O O Hf O Hf Hf O O Hf Hf O O Hf O Hf Hf O Hf O Hf O Hf O O O O O Hf O O Hf O O O Hf O O O O O O O O O O O Hf O Hf Gd Ge O O O Ge O O Ge O O Ge O Gd O O O Ge O Ge O O O", "tags": "11011001011100100110111101100100010001010000011110010010001101101000101011122212211221222112121122221112122112222112111122112212112121122122111211111111111111111111111", "positions_angstrom": [[5.357, 9.45, 10.897], [3.598, 6.885, 9.569], [6.627, 9.704, 5.372], [9.904, 0.904, 11.222], [7.505, 6.27, 12.245], [6.718, 4.893, 7.566], [4.509, 2.993, 8.279], [5.887, 2.909, 9.105], [7.6, 8.615, 7.663], [0.098, 0.679, 12.672], [5.182, 5.559, 11.226], [6.729, 9.4, 10.054], [5.556, 5.339, 5.228], [1.045, 4.351, 5.889], [4.181, 9.98, 9.918], [8.348, 3.036, 8.229], [1.243, 9.675, 5.503], [7.508, 4.586, 10.205], [2.991, 4.917, 14.551], [0.204, 8.68, 6.279], [4.758, 8.12, 11.589], [7.323, 0.326, 12.852], [4.618, 2.512, 12.342], [1.046, 7.689, 10.108], [4.457, 6.346, 7.348], [8.314, 0.887, 11.681], [4.066, 6.72, 11.102], [7.862, 9.688, 6.448], [9.864, 2.401, 6.192], [0.852, 4.942, 10.231], [4.021, 10.445, 8.388], [7.293, 3.114, 5.78], [2.915, 6.08, 5.255], [0.958, 3.343, 9.9], [3.371, 5.82, 8.411], [4.822, 3.277, 6.699], [7.117, 3.914, 8.809], [10.394, 10.213, 10.213], [1.555, 5.878, 6.145], [6.774, 5.858, 10.917], [3.652, 4.265, 8.828], [3.831, 10.454, 5.268], [1.917, 5.953, 7.726], [3.85, 1.557, 8.478], [6.113, 4.17, 6.227], [3.008, 2.743, 12.247], [6.72, 6.917, 9.655], [4.51, 5.463, 14.491], [5.805, 0.017, 12.087], [1.891, 1.73, 6.121], [5.171, 9.845, 7.407], [2.294, 2.9, 10.813], [8.015, 0.734, 6.937], [0.844, 2.901, 6.625], [1.148, 6.355, 11.075], [9.223, 9.119, 5.77], [2.683, 10.059, 7.553], [0.941, 3.118, 8.239], [10.486, 8.738, 9.479], [7.518, 8.241, 9.229], [2.395, 0.167, 6.066], [2.658, 6.317, 11.781], [10.079, 7.766, 14.881], [8.362, 2.306, 6.758], [4.404, 2.007, 15.174], [4.749, 7.971, 5.349], [0.517, 7.113, 5.887], [4.431, 6.442, 5.734], [9.034, 8.076, 9.73], [0.293, 8.938, 7.886], [10.311, 2.337, 10.535], [5.069, 9.499, 5.807], [9.944, 7.32, 20.159], [6.087, 2.342, 19.525], [2.646, 2.026, 16.302], [3.627, 9.156, 21.952], [4.745, 7.408, 22.241], [6.11, 0.405, 23.714], [5.074, 0.346, 20.011], [3.626, 5.661, 21.953], [4.742, 0.407, 22.238], [2.505, 5.991, 18.362], [10.284, 3.931, 20.017], [7.408, 9.15, 23.342], [3.627, 2.159, 21.951], [10.453, 7.064, 17.74], [8.878, 5.654, 21.953], [6.154, 2.151, 21.755], [8.552, 0.401, 23.764], [7.798, 6.442, 15.339], [5.981, 5.832, 15.776], [2.16, 9.155, 23.346], [9.55, 5.573, 18.967], [3.303, 3.908, 23.765], [2.219, 2.904, 18.164], [2.299, 8.092, 16.24], [8.552, 3.899, 23.763], [4.742, 3.909, 22.239], [8.557, 7.402, 23.77], [7.405, 2.15, 23.339], [3.19, 10.096, 19.016], [7.764, 6.39, 18.855], [7.394, 1.456, 18.211], [2.157, 2.157, 23.341], [4.616, 9.384, 16.098], [0.861, 3.907, 23.715], [8.879, 9.15, 21.952], [9.893, 9.051, 19.214], [4.312, 10.104, 14.28], [9.996, 7.402, 22.244], [9.992, 3.902, 22.24], [0.908, 9.146, 21.762], [7.408, 5.651, 23.342], [7.927, 9.16, 19.215], [6.095, 9.044, 19.664], [3.309, 7.409, 23.772], [0.757, 2.147, 19.594], [5.296, 5.465, 17.689], [6.306, 10.41, 16.27], [2.924, 4.126, 16.033], [6.156, 9.148, 21.758], [6.115, 7.402, 23.715], [6.254, 1.924, 16.162], [4.651, 3.967, 19.931], [6.111, 3.905, 23.713], [2.157, 5.657, 23.345], [10.119, 0.399, 20.034], [0.904, 2.151, 21.757], [4.729, 8.958, 18.174], [3.597, 4.363, 18.147], [6.155, 5.652, 21.757], [1.639, 8.805, 18.822], [0.905, 5.651, 21.759], [2.36, 1.018, 19.913], [9.551, 4.085, 14.446], [3.303, 0.408, 23.764], [8.877, 2.15, 21.949], [5.036, 2.608, 17.712], [0.866, 7.402, 23.72], [0.862, 0.407, 23.714], [2.756, 1.16, 12.811], [6.205, 5.569, 19.615], [5.211, 7.319, 20.15], [9.993, 0.401, 22.24], [8.041, 8.644, 15.597], [1.664, 7.373, 17.754], [1.868, 6.091, 14.548], [9.302, 4.432, 17.355], [1.36, 1.127, 15.151], [1.29, 7.742, 14.733], [7.273, 3.854, 19.711], [5.742, 7.824, 15.819], [1.453, 0.269, 13.635], [6.91, 3.898, 15.817], [2.57, 3.819, 13.395], [8.966, 1.044, 17.428], [9.322, 9.839, 17.194], [9.134, 6.023, 13.577], [1.795, 9.06, 13.68], [3.245, 0.302, 17.16], [0.155, 6.525, 12.273], [4.759, 1.136, 13.508], [8.452, 1.915, 15.945], [8.726, 3.762, 15.878], [7.88, 9.613, 13.707], [10.462, 1.795, 17.783], [6.564, 1.415, 13.894]]}, "structure_after_r2SCAN": {"cell_angstrom": [10.5, 10.5, 29.0], "elements": "Si O O Si O O Si O O O O O O O O O O O Si Si O Si O O O O Si Si O O Si O O Si Si O Si O Si Si O O O O Si Si O O O O O O O Si Si O O O Si Si Si O O Si O O O Si O O O Si O Hf Hf O Hf O O O Hf O O Hf O O O O O O Hf Hf Hf O O O O Hf O Hf Hf O O Hf Hf O O Hf O Hf Hf O Hf O Hf O Hf O O O O O Hf O O Hf O O O Hf O O O O O O O O O O O Hf O Hf Gd Ge O O O Ge O O Ge O O Ge O Gd O O O Ge O Ge O O O", "tags": "11011001011100100110111101100100010001010000011110010010001101101000101011122212211221222112121122221112122112222112111122112212112121122122111211111111111111111111111", "positions_angstrom": [[5.312, 9.379, 10.853], [3.579, 6.869, 9.583], [6.627, 9.704, 5.372], [9.776, 0.939, 11.14], [7.518, 6.459, 12.063], [6.718, 4.893, 7.566], [4.509, 2.993, 8.279], [5.886, 2.917, 9.106], [7.6, 8.615, 7.663], [-0.046, 0.73, 12.585], [5.2, 5.509, 11.184], [6.703, 9.321, 10.049], [5.556, 5.339, 5.228], [1.045, 4.351, 5.889], [4.131, 9.898, 9.886], [8.348, 3.036, 8.229], [1.243, 9.675, 5.503], [7.543, 4.582, 10.198], [2.804, 4.795, 14.382], [0.204, 8.68, 6.279], [4.755, 8.058, 11.591], [7.218, 0.328, 12.734], [4.498, 2.462, 12.18], [1.013, 7.704, 10.138], [4.457, 6.346, 7.348], [8.183, 0.923, 11.557], [4.076, 6.663, 11.103], [7.862, 9.688, 6.448], [9.864, 2.401, 6.192], [0.718, 4.976, 10.321], [4.021, 10.445, 8.388], [7.293, 3.114, 5.78], [2.915, 6.08, 5.255], [0.852, 3.374, 9.874], [3.371, 5.82, 8.411], [4.822, 3.277, 6.699], [7.117, 3.914, 8.809], [10.289, 10.233, 10.146], [1.555, 5.878, 6.145], [6.762, 5.867, 10.822], [3.652, 4.265, 8.828], [3.831, 10.454, 5.268], [1.917, 5.953, 7.726], [3.85, 1.557, 8.478], [6.113, 4.17, 6.227], [2.892, 2.664, 12.096], [6.673, 6.862, 9.52], [4.308, 5.36, 14.243], [5.708, 0.009, 11.969], [1.891, 1.73, 6.121], [5.171, 9.845, 7.407], [2.208, 2.899, 10.668], [8.015, 0.734, 6.937], [0.844, 2.901, 6.625], [1.152, 6.388, 11.107], [9.223, 9.119, 5.77], [2.683, 10.059, 7.553], [0.941, 3.118, 8.239], [10.45, 8.741, 9.471], [7.504, 8.196, 9.203], [2.395, 0.167, 6.066], [2.668, 6.244, 11.769], [9.88, 7.706, 14.667], [8.362, 2.306, 6.758], [4.206, 1.91, 14.95], [4.749, 7.971, 5.349], [0.517, 7.113, 5.887], [4.431, 6.442, 5.734], [9.02, 8.018, 9.706], [0.293, 8.938, 7.886], [10.188, 2.381, 10.474], [5.069, 9.499, 5.807], [9.65, 7.183, 19.809], [5.751, 2.216, 19.221], [2.532, 1.915, 16.173], [3.307, 9.038, 21.59], [4.424, 7.29, 21.879], [5.789, 0.287, 23.352], [4.766, 0.215, 19.68], [3.305, 5.543, 21.591], [4.422, 0.289, 21.877], [2.233, 5.992, 17.964], [9.98, 3.817, 19.684], [7.088, 9.032, 22.98], [3.307, 2.041, 21.589], [10.157, 6.942, 17.361], [8.557, 5.536, 21.591], [5.833, 2.033, 21.393], [8.232, 0.283, 23.402], [7.573, 6.291, 15.082], [5.764, 5.69, 15.544], [1.839, 9.037, 22.984], [9.328, 5.464, 18.588], [2.983, 3.791, 23.403], [1.97, 2.856, 17.969], [2.067, 8.07, 15.801], [8.232, 3.781, 23.401], [4.422, 3.792, 21.877], [8.236, 7.285, 23.408], [7.084, 2.032, 22.978], [2.887, 9.916, 18.754], [7.521, 6.179, 18.445], [7.113, 1.308, 17.98], [1.836, 2.039, 22.979], [4.32, 9.193, 15.838], [0.54, 3.789, 23.353], [8.558, 9.032, 21.59], [9.611, 8.936, 18.917], [4.112, 10.001, 14.043], [9.676, 7.284, 21.882], [9.672, 3.784, 21.878], [0.587, 9.028, 21.4], [7.087, 5.533, 22.98], [7.626, 8.915, 18.827], [5.805, 8.92, 19.315], [2.988, 7.291, 23.41], [0.492, 2.058, 19.275], [5.027, 5.338, 17.41], [6.0, 10.253, 16.065], [2.777, 4.006, 15.849], [5.835, 9.031, 21.396], [5.795, 7.285, 23.353], [6.018, 1.762, 15.965], [4.369, 3.885, 19.636], [5.79, 3.787, 23.351], [1.836, 5.54, 22.983], [9.76, 0.308, 19.692], [0.583, 2.033, 21.395], [4.397, 8.761, 17.889], [3.288, 4.357, 17.895], [5.834, 5.534, 21.395], [1.288, 8.73, 18.405], [0.584, 5.533, 21.397], [2.023, 0.837, 19.586], [9.199, 3.838, 14.092], [2.982, 0.29, 23.402], [8.556, 2.032, 21.587], [4.708, 2.456, 17.438], [0.545, 7.284, 23.358], [0.541, 0.289, 23.352], [2.626, 1.072, 12.567], [5.973, 5.429, 19.29], [4.98, 7.187, 19.814], [9.672, 0.283, 21.878], [7.828, 8.53, 15.421], [1.354, 7.335, 17.268], [1.644, 5.919, 14.491], [9.151, 4.285, 16.995], [1.294, 1.04, 14.97], [1.041, 7.58, 14.183], [6.96, 3.694, 19.389], [5.494, 7.662, 15.579], [1.341, 0.208, 13.451], [6.665, 3.751, 15.645], [2.376, 3.704, 13.234], [8.724, 0.925, 17.234], [9.13, 9.738, 16.971], [9.023, 5.902, 13.45], [1.611, 9.0, 13.281], [3.045, 0.154, 16.932], [0.323, 6.707, 12.444], [4.604, 1.055, 13.33], [8.196, 1.725, 15.715], [8.473, 3.552, 15.594], [7.757, 9.573, 13.528], [10.22, 1.724, 17.479], [6.409, 1.365, 13.773]]}, "run_times": ["melt and quench of 2 cells with the learned potential PET-MAD, 64 runs (167 atoms): 2,115 to 6,260 s each on 4 vCPUs (AMD EPYC, Intel Xeon).", "r²SCAN relaxation in VASP, 127 runs (167 atoms): 898 to 16,058 s each on 16 vCPUs (AMD EPYC, Intel Xeon).", "HSE06 single point in VASP, 4 runs (167 atoms): 1,691 to 2,529 s each on 16 vCPUs (AMD EPYC).", "r²SCAN relaxation in VASP, with no result as it passed its time limit: 24,004 s on 16 vCPUs (AMD EPYC)."]}